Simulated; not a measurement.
{"step": "dmap* → CH3N(CH2)CH2CH(CH3)O* + H*", "abbreviations": {"dmap": "1-dimethylamino-2-propoxide, C5H12NO"}, "face": "θ-CuAl₂(101)", "about": "Part of a network of reactions for the thermal atomic layer deposition of CuAl2 on itself. The slab was cut from the crystal at rev-vdW-DF2's lattice (a = 6.044, c = 4.870 Å), and is 6.3 Å thick, with its lowest 42% of atoms held and Al and Cu outermost. In rev-vdW-DF2 its surface energy is 20% above that of the lowest face that was tried, (001), at chemical potentials midway between those of the film's equilibria with its two neighbouring solids. In rev-vdW-DF2's tests of this slab with Cl, CO and an adatom, a finer k-mesh than the energies' moved an energy of adsorption by up to 0.03 eV (2.5%), a wider cell (where the site was the same) by 0.01 eV (1.1%), and more held layers by 0.11 eV (10.4%), where the percentages are of those energies' mean size. By rev-vdW-DF2's static energies this ending would take up more Al even at the film's Al-poor limit, so a lone fragment here binds to a face that would probably be partly covered. The film is taken to be this form of the crystal, though it may grow in another, or be amorphous.", "method": "Plane-wave PAW DFT in our DFT code. rev-vdW-DF2 made the structures and vibrations, from starts that learned potentials proposed, and r²SCAN+rVV10, optB88-vdW and RPBE are single points on those structures. optB88-vdW is close kin to rev-vdW-DF2, so their agreement shows little, and RPBE has no dispersion, so it binds large fragments too weakly. A star marks what is adsorbed. Each fragment is alone in its cell on a clean face, where a film that grows is crowded and rough. Energies are electronic, with no zero-point energy unless they say so. The slab is Al48Cu24, with its lowest 30 atoms held, in a cell of 1.41 nm² by 25 Å, with a dipole correction. Its k-mesh is 2×2 shifted for structures and 3×3 shifted for energies, which are extrapolated from a Gaussian smearing of 0.2 eV. Each energy had a search for lower electronic states. rev-vdW-DF2's also tested for a magnet, and the other methods have spin only where it found one. Wavenumbers are with the slab held still, so by the reduced mass the stretch of a bond to one of its atoms is too low, by up to about half where that atom is much the lighter. Reactants and products are each at their lowest found, and apart, from runs that aren't among those timed here. Atoms count as bonded within 1.22 times the sum of their covalent radii plus 0.1 Å, and hollows of different stacking aren't told apart.", "search": "The learned potential PET-MAD began 18 scans and 40 guesses with the bonds half made, and refined the lowest, which it also tried at 24 other places. Another learned potential climbed from 32 copies of the lowest tops. DFT tried 2 of the lowest paths, and a lower one may exist. Moves between sites and conformers are taken to be faster than the step. One calculator jumped between all these structures, which is the likely cause of any warning on its trajectory's energy.", "known_errors": ["Against 15 barriers of small molecules on Ru, Rh, Ir and NiAl, derived from measurements (three are those of functionals that match molecular beams, one of them RPBE), the mean absolute error was 0.41 eV (46% of the mean size) in rev-vdW-DF2, 0.50 (55%) in r²SCAN+rVV10, 0.35 (39%) in optB88-vdW and 0.16 (18%) in RPBE. On average rev-vdW-DF2 put the 7 from the gas 0.56 eV (77%) too low, the 5 splittings on the surface 0.29 eV (31%) too low and the 3 recombinations 0.28 eV (22%) too high. In rev-vdW-DF2, 29 differences between them of over 0.2 eV (0.87 on average) were 58% off, and 86% had the right sign. So rev-vdW-DF2 missed our pass mark (0.2 eV and 25%, with differences under 50% off and 85% right in sign). RPBE met it. Trends between faces are barely tested. No measured case had a halogen, a precursor or a large ligand, or was on Mo or a silicide.", "A random 162 steps were searched again on PET-MAD alone, about three times as hard and from another seed. In rev-vdW-DF2 its top was over 0.1 eV lower (about 14% of a typical barrier) in 24, and that much higher in 11. Only 10 of the lower ones were converged saddles that lead to the products, and those were at most 0.5 eV lower.", "As a test of the program alone, VASP made r²SCAN+rVV10 single points on the same structures for 1099 steps of smaller fragments without spin. Its barriers differed from our DFT code's by a mean 0.004 eV (0.6% of their mean size), and by at most 0.03."], "outcome": "The top is a saddle that was converged on DFT's forces, with a negative curvature along its mode. DFT relaxations from its two sides gave the structures before and after it. Those could stop at 0.05 eV/Å, so either may be a shelf and no true minimum.", "top_above_the_reactants_eV": {"rev-vdW-DF2": 1.68, "r²SCAN+rVV10": 1.48, "optB88-vdW": 1.79, "RPBE": 1.87, "range": "0.39 eV, 23% of their mean size (0.31 eV without RPBE)"}, "reaction_energy_eV": {"rev-vdW-DF2": 0.52, "r²SCAN+rVV10": 0.41, "optB88-vdW": 0.52, "RPBE": 0.57, "range": "0.16 eV, 32% of their mean size (0.11 eV without RPBE)", "signs": "agree"}, "rates": {"about": "By transition-state theory, at kT/h over the highest in free energy of the top and the two sides, with no tunnelling, diffusion or count of equivalent paths. Where two fragments meet, a constant is per site, and is to be multiplied by both coverages. The adsorbate's atoms vibrate harmonically on a rigid slab, with imaginary modes and those under 50 cm⁻¹ raised to that, which understates the entropy of what is loosely bound.", "°C": [200, 300, 400], "forward": {"rev-vdW-DF2_zero_point_change_to_the_top_eV": -0.19, "rev-vdW-DF2_prefactor_over_the_top_at_300_°C_per_s": "2.9e+12", "log10_rate_constant_per_s": {"rev-vdW-DF2": [-3.5, -0.6, 1.4], "r²SCAN+rVV10": [-1.4, 1.1, 2.9], "optB88-vdW": [-4.6, -1.6, 0.6], "RPBE": [-5.5, -2.3, -0.1], "range": [4.1, 3.4, 3.0], "range_without_RPBE": [3.2, 2.7, 2.3]}}, "backward": {"rev-vdW-DF2_zero_point_change_to_the_top_eV": -0.03, "rev-vdW-DF2_prefactor_over_the_top_at_300_°C_per_s": "9.6e+12", "log10_rate_constant_per_s": {"rev-vdW-DF2": [0.9, 3.1, 4.6], "r²SCAN+rVV10": [1.8, 3.8, 5.2], "optB88-vdW": [-0.2, 2.2, 3.8], "RPBE": [-0.5, 1.9, 3.6], "range": [2.3, 1.9, 1.6], "range_without_RPBE": [2.0, 1.6, 1.4]}}}, "in_rev-vdW-DF2": {"apart": {"dmap*": "O to 2 Al; N to 1 Al", "CH3N(CH2)CH2CH(CH3)O*": "C to 1 Al; N to 1 Al; O to 2 Al", "H*": "H to 1 Al and 1 Cu"}, "along_the_path": {"before": {"eV_against_the_top_on_the_structures_mesh": -1.6, "parting_C12–H14_Å": 1.1, "bonded": "O to 2 Al; N to 1 Al"}, "top": {"eV_against_the_top_on_the_structures_mesh": 0.0, "parting_C12–H14_Å": 1.64, "bonded": "O to 2 Al; N to 1 Al; C to 1 Cu; H to 1 Cu"}, "after": {"eV_against_the_top_on_the_structures_mesh": -0.65, "parting_C12–H14_Å": 2.54, "bonded": "O to 2 Al; N to 1 Al; C to 1 Al and 1 Cu; H to 1 Al and 1 Cu"}}, "at_the_top": {"bonds_to_the_slab_Å": {"O7–Al(s)": [1.92, 1.96], "N11–Al(s)": [2.05], "C12–Cu(s)": [2.24], "H14–Cu(s)": [1.56]}, "own_bonds_Å": {"C1–C5": 1.52, "C5–O7": 1.45, "C5–C8": 1.53, "C8–N11": 1.49, "N11–C12": 1.5, "N11–C16": 1.48}, "bader_charge_e": -1.46, "bader_charges_e": {"C1": 0.01, "C5": 0.46, "O7": -1.41, "C8": 0.28, "N11": -1.13, "C12": 0.07, "C16": 0.28}, "work_function_eV": {"clean": 4.6, "with_it": 3.54}, "d_band_centre_of_the_bonded_atoms_when_clean_eV": -3.3, "largest_move_of_a_slab_atom_Å": 0.35, "wavenumbers_cm-1": "1105i 66 92 113 151 168 197 214 246 261 282 312 364 410 444 481 493 549 583 727 803 820 900 918 944 1017 1040 1086 1110 1118 1148 1167 1229 1256 1290 1312 1351 1362 1390 1412 1415 1432 1433 1442 1444 1664 2887 2904 2916 2922 2933 2974 2994 3005 3008 3011 3030", "structure_Å": "C1 0.00 0.00 2.88; H2 0.26 -0.06 3.95; H3 -1.09 0.16 2.79; H4 0.52 0.87 2.45; C5 0.41 -1.28 2.17; H6 1.51 -1.39 2.21; O7 0.03 -1.25 0.77; C8 -0.28 -2.50 2.78; H9 -1.35 -2.26 2.91; H10 0.15 -2.76 3.76; N11 -0.21 -3.67 1.85; C12 1.15 -4.29 1.81; H13 1.31 -4.85 2.75; H14 1.78 -5.64 1.11; H15 1.92 -3.52 1.74; C16 -1.20 -4.68 2.26; H17 -0.98 -5.03 3.29; H18 -2.21 -4.26 2.22; H19 -1.14 -5.54 1.57; Al(s) 0.11 0.17 -0.58; Al(s) -0.42 -2.93 -0.05; Cu(s) 1.17 -5.16 -0.25"}}, "doubts": ["Some of these results are doubtful; see the notes after them."], "notes_on_the_results": {"doubts": ["CH3N(CH2)CH2CH(CH3)O* moves an atom of the slab by 0.8 Å, so it doesn't simply lie on the face as that was cut."]}, "run_times": ["a search for a fragment's poses with the learned potential PET-MAD (91 atoms): 730 s on 16 vCPUs (AMD EPYC).", "a search for a step's saddles with the learned potential PET-MAD (91 atoms): 1,107 s on 16 vCPUs (AMD EPYC).", "rev-vdW-DF2 search for a saddle and its ends in our DFT code, with the learned potential PET-MAD choosing the steps (91 atoms): 520 s on 16 vCPUs (AMD EPYC).", "rev-vdW-DF2 relaxation of a slab in our DFT code (72 atoms): 53 s on 16 vCPUs (Intel Xeon).", "rev-vdW-DF2 single point on a slab in our DFT code, with a search for lower electronic states, 3 runs (72 to 91 atoms): 18 to 295 s each on 16 vCPUs (AMD EPYC, Intel Xeon).", "r²SCAN+rVV10 single point on a slab in our DFT code, with a search for lower electronic states, 2 runs (72 to 91 atoms): 322 to 606 s each on 16 vCPUs (Intel Xeon).", "optB88-vdW single point on a slab in our DFT code, with a search for lower electronic states, 2 runs (72 to 91 atoms): 32 to 160 s each on 16 vCPUs (Intel Xeon).", "RPBE single point on a slab in our DFT code, with a search for lower electronic states, 2 runs (72 to 91 atoms): 27 to 73 s each on 16 vCPUs (AMD EPYC, Intel Xeon).", "searches for saddles and their ends with a learned potential, and not DFT (91 atoms): 32 s on one shared H100.", "rev-vdW-DF2 force constants of an adsorbate by finite differences in our DFT code, 4 runs (91 atoms): 459 to 919 s each on 16 vCPUs (AMD EPYC, Intel Xeon)."]}